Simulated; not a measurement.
{"property": "binding energies and charge levels of a defect pair", "host": "α-quartz SiO₂", "formula": "SiO2", "space_group": "P3_221", "defect": "F on a site of O next to N on a site of O", "symbol": "F_O–N_O", "method": "The defects' values and the gaps are calculated by DFT, and not measured. The main ones are the hybrid HSE06's, with PBE0's and r²SCAN's beside them where those were obtained. The program is the DFT code, a plane-wave PAW code, at 420 eV, with one mean-value k-point in each supercell. In every functional the cell is held at r²SCAN's lattice, and the host's sites and the distances between them are r²SCAN's. At each charge r²SCAN relaxed many starts in the small cell (sites, bonds made or broken, spins and random moves), and the best of those in the main cell. HSE06 then relaxed the best few at the charges that might be stable, with further starts where a carrier might settle on one atom. PBE0, whose gap is wider, relaxed HSE06's lowest states again. Charged cells have Kumagai and Oba's correction (Phys. Rev. B 89, 195205), by our own code, with the static permittivity. Band edges are the perfect crystal's in the same functional, a hybrid's from a coarse mesh plus r²SCAN's change to a fine one, and they aren't shifted to the measured gap. A state of the pair counts only if its parts' own sites are within 1.33 times the shortest distance between such sites, or a guest that has left its site is itself that near. A charge that had seemed stable with them further apart had a second search, for nearest pairs alone. Some of the pair's states weren't run in PBE0 or the large cell. A hybrid's band edges have the atoms where its own relaxed perfect supercell has them. As a check of the size, r²SCAN's lowest structures were relaxed again in the large cell. There is no spin–orbit coupling, dispersion term or vibrational energy. Each run's spin is collinear and fixed. Open shells with no net spin were tried only on dangling bonds in a covalent crystal, or where some moments had turned over by themselves. Holes on separate anions were mostly tried only with parallel spins, so their net spin is undecided.", "known_error": "Against 60 measured levels of pairs, most of them in Si and none a deep one in an oxide, this method's HSE06 missed by 0.09 eV on average and by at most 0.42, so close levels or spins may be in the wrong order, and 14 of the 60 came out metastable or at or beyond a band's edge. Against 18 measured binding energies HSE06 missed by 0.21 eV on average and by at most 0.74, nearly always binding too strongly. Other functionals' values weren't checked against measurements. Levels in wide-gap oxides and nitrides are probably less sure, since they move with the share of exact exchange. The large cell moved about 95% of r²SCAN's levels and bindings by 0.09 eV or less, though it tends to move a layered host's further. Searching 61 defects again, with three times the random moves, found a lower state in HSE06 for 5 of them, by 0.2 to 0.5 eV, and at 7 of 183 stable charges.", "definitions": "The two parts are nearest neighbours of their kinds of site, and an interstitial lies beside its partner or on an atom beside it. A binding energy is the separate parts' energy less the pair's, so it's positive where they attract. At a fixed charge the parts share it in the cheapest way that their counted states allow, which may leave a hole (h⁺) or an electron (e⁻) to the crystal. At a given Fermi level each has its own stable charge, and electrons come and go at that level. A neutral defect is the lowest of its neutral state and its charged ones with their carriers given to the crystal, at the band's edge or self-trapped. Each charge has the lowest sites, shape and spin that were found for it, so a level may join states on unlike sites. Levels are thermodynamic. Stable charges, structures and unlabelled values are HSE06's. A level at or just beyond an edge is of a localised state, and may lie inside the real gap, above all where HSE06's is too narrow. Another functional's values are for the same charges, from its own valence band, and may lie outside its own gap. They're left out where no such state was obtained in it, or its lowest isn't counted. A state isn't counted if a carrier has over 30% of its weight spread on the far half of the atoms, so shallow, hydrogen-like levels are missing, and such a donor or acceptor shows as charged across the gap. Nor is one in which the host breaks down at an extreme charge, by joining its anions with more holes than the parts bring or by further atoms leaving their sites, though most that have a milder charge's shape do count, as do most pairs with v_O at +2. Such states weren't searched in full. Where a note says that a state is so much lower as another defect, with its parts further apart or in a distorted cell, that is before any charge correction. A state's energy is its cell's less the perfect cell's, with its electrons exchanged at the valence band's top and no reservoir for its atoms. Its nearest atoms are in Å from its middle. An atom's moment is the spin in its share of the cell, which can be a neighbour's dangling bond's. A small v is a vacancy.", "notes_with_values_in_HSE06_unless_they_name_another_method": ["Some of these results are doubtful; see the notes after them."], "band_gap_eV": {"HSE06": 7.81, "PBE0": 8.57, "r2SCAN": 6.6}, "binding_energies": {"at_fixed_charge": [{"reaction": "F_O(+1) + N_O(+1) → F_O–N_O(+2)", "binding_eV": {"HSE06": -0.7, "r2SCAN": -0.69}}, {"reaction": "F_O(+1) + N_O(0) → F_O–N_O(+1)", "binding_eV": {"HSE06": 0.08, "r2SCAN": 0.09}}, {"reaction": "F_O(+1) + N_O(-1) → F_O–N_O(0)", "binding_eV": {"HSE06": 1.58, "r2SCAN": 1.57}}, {"reaction": "F_O(-1) + N_O(-1) → F_O–N_O(-2)", "binding_eV": {"HSE06": -0.65, "PBE0": -0.65, "r2SCAN": -0.64, "r2SCAN_in_the_large_cell": -0.64}}], "by_fermi_level_in_HSE06": [{"fermi_level": "the valence band's top", "reaction": "F_O(+1) + N_O(+1) → F_O–N_O(+2)", "binding_eV": {"HSE06": -0.7}}, {"fermi_level": "mid-gap", "reaction": "F_O(+1) + N_O(-1) → F_O–N_O(0)", "binding_eV": {"HSE06": 1.58}}, {"fermi_level": "the conduction band's bottom", "reaction": "F_O(-1) + N_O(-1) → F_O–N_O(-2)", "binding_eV": {"HSE06": -0.65}}], "between_neutral_defects_in_HSE06": {"binding_eV": {"HSE06": 3.29}, "with_their_carriers_in_the_crystal": []}}, "stable_charges_in_HSE06": [2, 1, 0, -2], "charge_transition_levels": [{"transition": "(+2/+1)", "above_valence_band_eV": {"HSE06": 0.55, "r2SCAN": -0.26}, "below_conduction_band_in_HSE06_eV": 7.26}, {"transition": "(+1/0)", "above_valence_band_eV": {"HSE06": 2.25, "r2SCAN": 1.43}, "below_conduction_band_in_HSE06_eV": 5.56}, {"transition": "(0/-2)", "above_valence_band_eV": {"HSE06": 6.3, "r2SCAN": 5.41}, "below_conduction_band_in_HSE06_eV": 1.51}], "levels_of_metastable_charges_between": [{"transition": "(0/-1)", "above_valence_band_eV": {"HSE06": 7.2, "r2SCAN": 6.24}, "below_conduction_band_in_HSE06_eV": 0.61}, {"transition": "(-1/-2)", "above_valence_band_eV": {"HSE06": 5.4, "r2SCAN": 4.59}, "below_conduction_band_in_HSE06_eV": 2.4}], "parts_alone": {"F_O": {"stable_charges_in_HSE06": [1, -1], "charge_transition_levels": [{"transition": "(+1/-1)", "above_valence_band_eV": {"HSE06": 5.19, "PBE0": 5.58, "r2SCAN": 4.31, "r2SCAN_in_the_large_cell": 4.31}, "below_conduction_band_in_HSE06_eV": 2.62}], "levels_of_metastable_charges_between": [{"transition": "(+1/0)", "above_valence_band_eV": {"HSE06": 5.46, "PBE0": 5.86, "r2SCAN": 4.51, "r2SCAN_in_the_large_cell": 4.53}, "below_conduction_band_in_HSE06_eV": 2.35}, {"transition": "(0/-1)", "above_valence_band_eV": {"HSE06": 4.91, "PBE0": 5.31, "r2SCAN": 4.1, "r2SCAN_in_the_large_cell": 4.08}, "below_conduction_band_in_HSE06_eV": 2.9}]}, "N_O": {"stable_charges_in_HSE06": [1, 0, -1], "charge_transition_levels": [{"transition": "(+1/0)", "above_valence_band_eV": {"HSE06": 1.32, "PBE0": 1.72, "r2SCAN": 0.52, "r2SCAN_in_the_large_cell": 0.52}, "below_conduction_band_in_HSE06_eV": 6.48}, {"transition": "(0/-1)", "above_valence_band_eV": {"HSE06": 3.75, "PBE0": 4.15, "r2SCAN": 2.9, "r2SCAN_in_the_large_cell": 2.91}, "below_conduction_band_in_HSE06_eV": 4.06}]}}, "states": [{"method": "HSE06", "charge": 2, "stable_for_fermi_levels_eV": [0.0, 0.55], "net_spin_μB": 2, "structure": "One F lies on a 2-fold site of O, with 2 Si at 1.74 to 1.77 Å. One N lies on a 2-fold site of O, with 2 Si at 1.80 to 1.81 Å. Those two atoms are 3.63 Å apart. Its largest moments, in μB, are 1.75 on N.", "energy_eV": {"HSE06": -57.558}, "of_which_Kumagai_Oba_correction_eV": 1.413, "nearest_atoms": ["F 0.04 0.71 1.67", "N -0.04 -0.71 -1.67", "Si 0.56 2.19 0.92", "Si -1.04 0.01 2.88", "Si 0.59 -2.16 -0.80", "Si -1.11 0.14 -2.85"], "next_state_found": {"method": "HSE06", "higher_by_eV": {"HSE06": 0.09}, "net_spin_μB": 2, "structure": "One N lies on a 2-fold site of O, with 2 Si at 1.80 Å. One F lies on a 2-fold site of O, with 2 Si at 1.72 to 1.78 Å. Those two atoms are 3.75 Å apart. Its largest moments, in μB, are 1.75 on N."}}, {"method": "HSE06", "charge": 1, "stable_for_fermi_levels_eV": [0.55, 2.25], "net_spin_μB": 1, "structure": "One F lies on a 2-fold site of O, with 2 Si at 1.75 Å. One N lies on a 2-fold site of O, with 2 Si at 1.66 to 1.71 Å. Those two atoms are 2.78 Å apart. Its largest moments, in μB, are 0.87 on N.", "energy_eV": {"HSE06": -57.012}, "of_which_Kumagai_Oba_correction_eV": 0.363, "nearest_atoms": ["F 0.69 -0.74 -0.95", "N -0.69 0.74 0.95", "Si -0.86 -0.45 -0.19", "Si 0.35 1.92 1.63", "Si 1.84 -0.13 -2.13"], "next_state_found": {"method": "HSE06", "higher_by_eV": {"HSE06": 0.03}, "net_spin_μB": 1, "structure": "One F lies on a 2-fold site of O, with 2 Si at 1.73 to 1.76 Å. One N lies on a 2-fold site of O, with 2 Si at 1.71 Å. Those two atoms are 3.27 Å apart. Its largest moments, in μB, are 0.88 on N."}}, {"method": "HSE06", "charge": 0, "stable_for_fermi_levels_eV": [2.25, 6.3], "net_spin_μB": 0, "structure": "One F lies on a 2-fold site of O, with 2 Si at 1.65 to 1.95 Å. One N lies on a 2-fold site of O, with 2 Si at 1.58 to 1.63 Å. Those two atoms are 2.77 Å apart.", "energy_eV": {"HSE06": -54.765}, "of_which_Kumagai_Oba_correction_eV": 0, "nearest_atoms": ["F -0.01 -0.62 1.24", "N 0.01 0.62 -1.24", "Si -1.08 0.16 -0.20", "Si 0.53 2.07 -1.79", "Si 0.54 -2.03 1.88"], "next_state_found": {"method": "HSE06", "higher_by_eV": {"HSE06": 0.06}, "net_spin_μB": 0, "structure": "One F lies on a 2-fold site of O, with 2 Si at 1.68 to 1.88 Å. One N lies on a 2-fold site of O, with 2 Si at 1.58 to 1.63 Å. Those two atoms are 2.67 Å apart."}}, {"method": "HSE06", "charge": -1, "stable_for_fermi_levels_eV": null, "net_spin_μB": 1, "structure": "One F lies 0.99 Å from a 2-fold site of O, with 1 Si at 1.59 Å. One N lies on a 2-fold site of O, with 2 Si at 1.62 Å. Those two atoms are 3.58 Å apart. Its largest moments, in μB, are 0.62 on Si and 0.10 on F.", "energy_eV": {"HSE06": -47.565}, "of_which_Kumagai_Oba_correction_eV": 0.342}, {"method": "HSE06", "charge": -2, "stable_for_fermi_levels_eV": [6.3, 7.81], "net_spin_μB": 0, "structure": "One F lies between the sites, with 1 Si at 1.68 Å. One N lies on a 2-fold site of O, with 2 Si at 1.61 to 1.62 Å. A 2-fold site of O is empty, 1.62 Å from the F and 3.11 Å from the N. Those two atoms are 3.18 Å apart. Of the host's other atoms, these have drawn together: Si–Si from 3.06 to 2.42 Å.", "energy_eV": {"HSE06": -42.161}, "of_which_Kumagai_Oba_correction_eV": 1.366, "nearest_atoms": ["F 0.48 0.60 -1.08", "N -0.25 0.25 1.99", "Si -0.78 -0.29 -1.78", "Si 0.12 -2.09 -0.42", "Si -1.12 -0.26 3.25", "Si 0.30 1.71 1.55"], "next_state_found": {"method": "HSE06", "higher_by_eV": {"HSE06": 0.17}, "net_spin_μB": 0, "structure": "One F lies between the sites, with 1 Si at 1.67 Å. One N lies 0.31 Å from a 2-fold site of O, with 2 Si at 1.61 to 1.62 Å. A 2-fold site of O is empty, 1.56 Å from the F and 3.87 Å from the N. Those two atoms are 2.84 Å apart. Of the host's other atoms, these have drawn together: Si–Si from 3.06 to 2.43 Å."}}], "search": {"charges_tried": [-4, -3, -2, -1, 0, 1, 2, 3, 4], "r2SCAN_relaxations_in_the_small_cell": 733, "r2SCAN_relaxations_in_the_main_cell": 91, "HSE06_relaxations": 30}, "host_crystal": {"lattice": "relaxed in r²SCAN", "primitive_cell_Å": ["4.9208 0.0000 0.0000", "-2.4604 4.2615 0.0000", "0.0000 0.0000 5.4165"], "atoms_Å": ["Si 2.3079 0.0000 3.6110", "Si -1.1539 1.9987 1.8055", "Si 1.3064 2.2628 0.0000", "O -1.0889 3.1153 2.9720", "O 0.3069 1.7608 1.1665", "O 0.7820 3.6469 4.7775", "O 3.2424 0.6146 2.4444", "O 1.3715 1.1462 4.2499", "O 2.7673 2.5007 0.6389"], "static_permittivity_in_r2SCAN_xx_yy_zz": [4.4, 4.4, 4.6], "supercells": {"small": {"atoms": 72, "nearest_image_Å": 10.1}, "main": {"atoms": 144, "nearest_image_Å": 13, "matrix": [[-2, 1, 0], [-2, -3, 0], [2, 1, 2]], "k_point": [0.23, -0.23, -0.25]}, "large": {"atoms": 288, "nearest_image_Å": 16.9}}}, "notes_on_the_results": {"notes_with_values_in_HSE06_unless_they_name_another_method": ["F_O–N_O(+1) was, in r²SCAN, 0.78 eV lower with its parts further apart, which isn't counted.", "F_O–N_O(+1) was, in HSE06, 0.75 eV lower with its parts further apart, which isn't counted.", "F_O–N_O(0) was, in r²SCAN, 1.92 eV lower with its parts further apart, which isn't counted.", "F_O–N_O(0) was, in HSE06, 1.99 eV lower with its parts further apart, which isn't counted.", "F_O–N_O(-1) was, in r²SCAN, 0.73 eV lower with its parts further apart, which isn't counted.", "F_O–N_O(-1) was, in HSE06, 0.79 eV lower with its parts further apart, which isn't counted.", "F_O(0) has more of the host's atoms off their sites than at +1, so its further carriers may be held by the rearranged host as much as by the defect."]}, "run_times": ["search of many r²SCAN relaxations, four at a time, in the small cell, 14 runs (72 atoms): 622 to 1,833 s each on 16 vCPUs (AMD EPYC, Intel Xeon).", "r²SCAN relaxation, in the main cell, 92 runs: 29 to 347 s each on 8 vCPUs (AMD EPYC, Intel Xeon).", "HSE06 band edges, in the primitive cell (9 atoms): 14 s on 32 vCPUs (AMD EPYC).", "r²SCAN band edges, in the primitive cell, 2 runs (9 atoms): 5 to 16 s each on 32 vCPUs (AMD EPYC).", "HSE06 relaxation, in the main cell, 23 runs: 5 to 19 s each on one H100.", "r²SCAN relaxation, in the large cell: 27 s on 32 vCPUs (AMD EPYC).", "r²SCAN relaxation, in the large cell, 3 runs: 5 to 8 s each on one H100.", "PBE0 relaxation, in the main cell, 4 runs: 5 to 8 s each on one H100.", "PBE0 band edges, in the primitive cell (9 atoms): 12 s on 32 vCPUs (AMD EPYC).", "HSE06 relaxation, in the main cell, 8 runs: 117 to 782 s each on 16 vCPUs (Intel Xeon).", "HSE06 band edges, in the primitive cell (9 atoms): 25 s on 16 vCPUs (Intel Xeon).", "PBE0 band edges, in the primitive cell (9 atoms): 24 s on 16 vCPUs (Intel Xeon)."]}